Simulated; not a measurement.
{"formula": "Ca3Au3Sn2", "space_group": "Cmcm", "property": "plasma frequency and Fermi velocity", "method": {"name": "r²SCAN", "program": "The DFT code and BoltzTraP2 26.3.1", "known_error": "In our tests on 28 metals, its plasma frequencies missed the measured ones by 13% in the median and were mostly too high, most of all in the magnets Fe and FeSn, at 1.7 and 2.6 times the measured."}, "notes": ["BoltzTraP2 interpolated the bands from 1725 irreducible k-points. The sums over the Fermi surface are at 300 K, without spin–orbit coupling. The plasma frequency is Drude's, unscreened. All electrons are taken to have one mean free path λ, which isn't calculated. Correlations that make electrons heavier are left out."], "structure": {"cell": {"a": 4.588, "b": 11.355, "c": 15.249}, "sites": [["Ca", "4c", 0, 0.1256, 0.25], ["Ca", "8f", 0, 0.4217, 0.1061], ["Au", "4c", 0, 0.8482, 0.25], ["Au", "8f", 0, 0.1101, 0.0415], ["Sn", "8f", 0, 0.2862, 0.5991]], "relaxed_in": "r²SCAN", "starting_structure": "a calculated one from the Alexandria database"}, "values": {"plasma_frequency_eV": 3.39, "rms_fermi_velocity_1e5_m_per_s": 4.52, "resistivity_times_mean_free_path_1e-16_ohm_m2": 20.7, "lowest_plasma_frequency_eV": 2.47, "highest_plasma_frequency_eV": 4.33, "resistivity_times_mean_free_path_along_best_axis_1e-16_ohm_m2": 13.1, "resistivity_times_mean_free_path_along_worst_axis_1e-16_ohm_m2": 36.1}, "ground_state": {"method": "r²SCAN", "program": "dft", "energy_above_hull_meV_per_atom": 91, "magnetic_order": "none"}, "notes_on_the_results": {"notes": ["The plasma frequency is 4.33 eV along a, 3.11 along c and 2.47 along b, with a root mean square of 3.39. On their own k-mesh, these sums have 0.54 states per eV and atom at the Fermi level.", "The resistivity times λ is 13.1 × 10⁻¹⁶ Ω m² along a, 24.8 along c and 36.1 along b, with a harmonic mean of 20.7."]}, "run_times": {"this_property": ["r²SCAN single point with band energies, 10 runs (16 atoms, 120 k-points): from 10 s (bands at 50 k-points) to 2.1 min (bands at 320 k-points) on 16 vCPUs, summing to 12 min.", "BoltzTraP2, band interpolation and Boltzmann transport, 5 runs (16 atoms, 10 bands): from 2 s (50 irreducible k-points) to 16 s (1,725 irreducible k-points) on 4 vCPUs (Intel Xeon), summing to 30 s.", "Together these used 3.4 vCPU-hours."]}}